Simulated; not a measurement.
{"formula": "Bi4Ti3O12", "space_group": "Pc", "property": "point defect", "of": {"defect": "V on Ti's site", "site": ["Ti", "2a", 0.5814, 0.2524, 0.3573]}, "method": {"name": "HSE06 supercell at one k-point, with the atoms held where r²SCAN left them after a search in PBEsol, and corrected for its size", "program": "VASP 6.6.1, with our DFT code for the band gap and the permittivities, and pydefect 0.10.1 for the correction", "known_error": "Twelve levels of V to Ni in five semiconductors, none an oxide or halide, lay 0.2 eV too near the valence band on average and up to 0.75."}, "notes": ["Only the nearest neighbours are listed, so longer bonds may be left out.", "In such a compound of Bi and Ti, HSE06's gap may be too wide as well as too narrow, and the levels' depths err with it.", "The remaining notes are on the crystal's structure and ground state.", "With spin–orbit coupling a gap in r²SCAN is usually too narrow, so it needn't be nearer the real one than the gap without."], "caution": "Some of these results are doubtful; see the notes after them.", "structure": {"cell": {"a": 16.789, "b": 5.41, "c": 5.464, "beta": 99.33}, "sites": [["Bi", "2a", 0, 0.227, 0], ["Bi", "2a", 0.154, 0.2712, 0.5815], ["Bi", "2a", 0.4459, 0.2464, 0.7437], ["Bi", "2a", 0.7114, 0.25, 0.8803], ["Ti", "2a", 0.3225, 0.2508, 0.2317], ["Ti", "2a", 0.5814, 0.2524, 0.3573], ["Ti", "2a", 0.8346, 0.252, 0.49], ["O", "2a", 0.0782, 0.4896, 0.8176], ["O", "2a", 0.0784, 0.01, 0.3177], ["O", "2a", 0.2183, 0.3041, 0.1861], ["O", "2a", 0.3347, 0.0352, 0.5378], ["O", "2a", 0.3584, 0.4838, 1.0006], ["O", "2a", 0.4656, 0.1856, 0.348], ["O", "2a", 0.5661, 0.4633, 0.6677], ["O", "2a", 0.6004, 0.0267, 0.1244], ["O", "2a", 0.6983, 0.3229, 0.4671], ["O", "2a", 0.8001, 0.0282, 0.2177], ["O", "2a", 0.8276, 0.4515, 0.8026], ["O", "2a", 0.9397, 0.191, 0.5527]], "relaxed_in": "r²SCAN", "starting_structure": "a calculated one from the Materials Project"}, "values": {"host_band_gap_eV": 3.83, "stable_charges": [1, 0, -1, -2], "transition_levels": [{"charges": "+1/0", "above_valence_band_eV": 1.76, "below_conduction_band_eV": 2.07}, {"charges": "0/-1", "above_valence_band_eV": 2.64, "below_conduction_band_eV": 1.19}, {"charges": "-1/-2", "above_valence_band_eV": 3.57, "below_conduction_band_eV": 0.26}]}, "ground_state": {"method": "r²SCAN", "program": "our DFT code", "energy_above_hull_meV_per_atom": 0, "magnetic_order": "none"}, "notes_on_the_results": {"notes": ["Charges from +1 to −3 were calculated, in a supercell of 152 atoms whose images lie 10.9 Å apart. There, at one mean-value k-point, away from Γ, VASP relaxed 28 defect structures with PBEsol, and then, with r²SCAN, the best at each charge that the defect held. A relaxation stops, often at its first step in the second functional, once it is predicted to gain under 4 meV more in the first or 8 meV in the second, and that gain is counted. One that runs out of steps may have up to 50 meV left. The size correction (after Kumagai and Oba) uses a static permittivity of 51 to 102 by axis. Of three sites it is on the one that is lowest at a charge of +1, by 0.04 and 0.13 eV in PBEsol. Its other charges were started only there, and on another site its levels may differ.", "VASP then ran HSE06 on four of the defect's structures and on the perfect cell, with the atoms held. Those are the states that were stable in r²SCAN or might become so, with any other spin that lay lowest in PBEsol but that neither of the two could hold, and the hybrid hasn't tested any other charge. The valence-band top is the perfect cell's highest level, moved by r²SCAN's step from its k-point to the true top, and the gap of 3.8 eV is HSE06's by our DFT code. These values leave out spin–orbit coupling, which narrows the ground state's gap by 0.13 eV.", "As the Fermi level rises through the gap, the defect's charge goes from +1 to 0, then −1, then −2. (+1/0) lies 1.76 eV above the valence-band top and 2.07 eV below the conduction-band bottom. (0/−1) lies 2.64 eV above the valence-band top and 1.19 eV below the conduction-band bottom. (−1/−2) lies 3.57 eV above the valence-band top and 0.26 eV below the conduction-band bottom.", "Counting from the valence-band top, the study from r²SCAN's energies, in the same gap, has (+1/0) at 2.27 eV; (0/−1) at 2.83 eV; (−1/−2) at 3.28 eV.", "At a charge of +1, it has 6 O at 1.74 to 2.09 Å, where Ti had 6 O at 1.83 to 2.09 Å. At a charge of 0, with one unpaired electron and 89% of the atoms' spin on one V, it has 6 O at 1.74 to 2.08 Å, where Ti had 6 O at 1.83 to 2.09 Å. At a charge of −1, with two unpaired electrons and 93% of the atoms' spin on one V, it has 6 O at 1.91 to 2.04 Å, where Ti had 6 O at 1.83 to 2.09 Å. At a charge of −2, with three unpaired electrons and 77% of the atoms' spin on one V, it has 6 O at 2.00 to 2.10 Å, where Ti had 6 O at 1.83 to 2.09 Å.", "At a charge of −2, HSE06 leaves a force of 1.1 eV/Å, net of any in the perfect cell, on an atom, so that state might gain up to some tenths of an eV by relaxing.", "At a charge of −3 at least one starting structure didn't settle, or rearranged the whole cell, and is left out. Where V has a partly filled d or f shell, its levels are less sure, since its structures and spins come from semilocal functionals, and a hybrid too can misplace such a shell. That near the conduction-band bottom, and at so high a charge, (−1/−2) may not lie in the gap at all, given the error of the correction for the cell's size.", "The remaining notes are on the crystal's structure and ground state.", "The ground state's band edges weren't searched for again with spin–orbit coupling, so its gap with that may be too wide.", "Without spin–orbit coupling, a wide gap in r²SCAN of an oxide of Bi is typically within about 10% of the measured edge of absorption."]}, "run_times": {"this_property": ["Our DFT code, r²SCAN single point (38 atoms, 24 k-points): 41 s on 4 vCPUs (AMD EPYC).", "Our DFT code, HSE06 single point with band energies (38 atoms, 30 k-points, bands at 4 k-points): 5.2 min on 32 vCPUs (AMD EPYC).", "Our DFT code, r²SCAN single point with band energies (38 atoms, 50 k-points, bands at 4 k-points): 23 s on 16 vCPUs (AMD EPYC).", "Our DFT code, r²SCAN DFPT Γ-point phonons, permittivity and Born charges with their ground state (38 atoms, 40 k-points, further k-points of its own for the field's response): 6.8 min on 16 vCPUs (AMD EPYC).", "Our DFT code, r²SCAN DFPT Γ-point phonons with their ground state (38 atoms, 120 k-points): 25 min on 16 vCPUs (AMD EPYC).", "pydefect, finite-size charge corrections, 30 runs: 2 to 5 s each on 4 vCPUs, summing to 99 s.", "Its runs, timed or not, include those on the perfect crystal, and the semilocal search for the defect's structures."]}}